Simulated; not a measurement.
{"formula": "Sr2Co3O8", "space_group": "P-1", "property": "relaxed structure and formation energy", "method": {"name": "r²SCAN+U (U = 2.3 eV on Co)", "program": "dft", "known_error": "On oxides and halides with a U in our tests, it missed measured formation enthalpies by 0.03 eV per atom and volumes by 1% on average. Its competing phases and elements may have used one too. Put on one zero, their energies agreed within 0.13 meV per atom in nine of ten, but about one magnetic run in fifty ended in another state."}, "notes": ["A learned potential took the relaxation's first steps, and DFT finished it. No distortion of lower symmetry was looked for, except any that an order of spins or orbitals brings, so the crystal may be unstable against one.", "The hull is built from a list of measured and predicted phases of these elements, in the same method. Most of those were relaxed by a learned potential and then loosely by DFT, which in a few left the potential's cell as it was.", "The energies of the metals with a U, and of O₂, F₂ and Cl₂, each have a shift that is fitted to measured formation enthalpies.", "A label such as Co1 counts that element's sites, in the structure's order.", "The formation energy is relative to fcc Sr (ferromagnetic in r²SCAN, unlike the real metal; the moments lower that metal by about 8 meV per Sr atom), Co's fitted energy and O₂'s fitted energy.", "In our tests on oxides, the gap in r²SCAN with a U missed measured ones by 0.5 eV on average, and was about as often too wide as too narrow.", "r²SCAN+U can choose the wrong magnetic order, or give one to a crystal that really has none.", "With a U, an order of the d orbitals can distort a crystal far more than it really does."], "caution": "Some of these results are doubtful; see the notes after them.", "structure": {"cell": {"a": 4.981, "b": 5.789, "c": 6.341, "alpha": 115.2, "beta": 106.97, "gamma": 90.52}, "sites": [["Sr", "2i", 0.1788, 0.7202, 0.4477], ["Co", "1a", 0, 0, 0], ["Co", "2i", 0.4961, 0.2542, 1], ["O", "2i", 0.1101, 0.6929, 0.8268], ["O", "2i", 0.1257, 0.1282, 0.8154], ["O", "2i", 0.3981, 0.0813, 0.1831], ["O", "2i", 0.4771, 0.5818, 0.1985]], "relaxed_in": "r²SCAN+U (U = 2.3 eV on Co)", "before_relaxation": {"source": "a guess, made by putting other elements into another crystal's structure, and relaxing or resizing it with learned potentials", "space_group": "C2/m", "cell": {"a": 11.453, "b": 5.827, "c": 4.956, "beta": 109.25}, "sites": [["Sr", "4i", 0.2762, 0, 0.8228], ["Co", "2a", 0, 0, 0], ["Co", "4h", 0, 0.2551, 0.5], ["O", "4i", 0.0903, 0, 0.399], ["O", "4i", 0.3997, 0, 0.5168], ["O", "8j", 0.0896, 0.2183, 0.8836]]}}, "values": {"formation_energy_eV_per_atom": -1.682, "energy_above_hull_meV_per_atom": 70, "band_gap_eV": 1.49, "gap_is_direct": false, "least_direct_gap_eV": 1.58, "density_g_per_cm3": 5.1, "volume_Å3_per_atom": 12.03, "magnetic_order": "ferrimagnetic", "kind_of_order_is_decided_in_this_method": false, "net_moment_μB_per_formula_unit": 1.0, "dimensions_of_bonding": 3, "is_polar": false, "nearest_neighbours_Å": {"Co–O": 1.8, "Sr–O": 2.38}, "neighbours": {"Sr": "6 O at 2.38 to 2.60 Å [distorted SrO₆ trigonal prism; 1 more O at 3.32 Å]", "Co1 and Co2": "6 O at 1.80 to 1.98 Å [CoO₆ octahedron, angles 78 to 102°]", "O1 and O2": "2 Co at 1.82 to 1.90 Å (102 to 103° apart) and 2 Sr at 2.38 to 2.60 Å", "O3": "3 Co (1 at 1.92, 1 at 1.96 and 1 at 1.98 Å) and 1 Sr at 2.46 Å", "O4": "2 Co at 1.80 and 1.90 Å (101° apart) and 1 Sr at 2.38 Å"}, "shortest_distances_of_other_pairs_Å": {"Co–Co": 2.85, "Sr–Co": 3.34, "Sr–Sr": 3.49}, "lowest_mixture_of_other_formulas": [{"formula": "SrCo3O6", "space_group": "C2", "share_of_atoms": 0.769, "formation_energy_eV_per_atom": -1.619, "structure_is_by_analogy": true}, {"formula": "SrO2", "space_group": "C2/c", "share_of_atoms": 0.231, "formation_energy_eV_per_atom": -2.196, "structure_is_from": "OQMD"}], "energy_above_that_mixture_meV_per_atom": 70}, "notes_on_the_results": {"notes": ["The crystal's relaxation began in space group C2/m with 13 atoms in the primitive cell, and didn't keep that symmetry.", "Through its 6 O, Sr shares edges with 2 Sr and 3 Co, and corners with 7 Co. Through its 6 O, Co1 shares edges with 2 Sr and 4 Co, and corners with 6 Sr. Through its 6 O, Co2 shares edges with 2 Sr and 4 Co, and corners with 4 Sr.", "The SrO₂ in the mixture lies 9 meV per atom below a measured form, which is in space group I4/mmm (COD 1010114).", "Learned potentials relaxed some other structures of this formula and put them higher, and DFT didn't calculate them, so one may still be lower.", "The magnetic order is undecided, since the lowest states are too close to rank with confidence.", "The gap depends on the order: in r²SCAN+U and on the same k-points, another state, with opposed spins and no net moment, has a gap that is 0.11 eV wider.", "Occupations of the d shells' natural orbitals, out of 1 for each spin, with U = 2.3 eV on Co: Co1, majority 1.00, 0.99 × 2, 0.55, 0.50 and minority 0.99 × 2, 0.50, 0.34, 0.23; Co2, majority 1.00, 0.99 × 2, 0.52, 0.50 and minority 0.99 × 2, 0.48, 0.34, 0.29.", "The electrons with a U may settle in several states, and this is the lowest that a search found in this cell. The orbitals with a U have less symmetry than the starting structure, and the atoms were free to follow.", "The band gap is indirect, from the zone-boundary point k = (0.5, 0, −0.5) to the zone-boundary point k = (0.5, 0, 0). Both edges of the gap belong to the minority spin. The least direct gap within one spin lies at the zone-boundary point k = (0.5, 0, −0.5). Here k is in the reciprocal axes of the conventional cell."]}, "run_times": {"relaxation_and_ground_state": ["The learned potential PET-OMat, first guess at the structure, which DFT may not use (13 atoms): 11 s on 4 vCPUs (AMD EPYC).", "r²SCAN+U single point, 20 runs (13 atoms): from 7 s (64 k-points, light settings) to 49 s (64 k-points, spin-polarised) on 4 vCPUs (AMD EPYC), summing to 9.1 min.", "r²SCAN+U single point, 23 runs (spin-polarised): from 9 s (26 atoms, 32 k-points, light settings) to 47 s (13 atoms, 288 k-points) on 16 vCPUs (AMD EPYC), summing to 7.6 min.", "r²SCAN+U search for the lowest filling of the orbitals, 4 runs (13 atoms, spin-polarised, light settings): from 36 s (3×3×3 k-mesh) to 6.6 min (24 k-points) on 4 vCPUs (AMD EPYC), summing to 12 min.", "r²SCAN+U relaxation, 2 runs (13 atoms, spin-polarised): 13 s (64 k-points, 4 steps) and 15 s (60 k-points, 7 steps) on 16 vCPUs (AMD EPYC).", "r²SCAN+U single point with band energies, 3 runs (13 atoms, 288 k-points, spin-polarised): from 38 s (bands at 38 k-points) to 63 s (bands at 240 k-points) on 16 vCPUs (AMD EPYC), summing to 2.3 min.", "Together these used 4.2 vCPU-hours."]}}